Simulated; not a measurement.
{"formula": "CuNiPtS4", "space_group": "Imma", "property": "electric field gradients and quadrupole couplings", "method": {"name": "r²SCAN", "program": "our DFT code", "known_error": "In our tests on 74 crystals, none a known magnet or with a U, 83 quadrupole couplings lay typically 10% from the measured ones, but small ones can be far off, and in four salts with nearly degenerate d orbitals Fe's Mössbauer splittings were mostly 1.6 to 3 times too large."}, "notes": ["The gradients are for atoms at rest. Vzz is the tensor's principal value of largest size. A coupling is the size of eQVzz/h, for the isotope's tabulated quadrupole moment Q (Stone, IAEA, INDC(NDS)-0833, 2021). A site's number counts its element's sites in the structure's order.", "Spin–orbit coupling is left out, which can move the gradients at and beside Pt. In our tests it moved some heavy elements' by next to nothing, and Bi's in Bi₂Se₃ by over half.", "The gradient at Ni is less sure than the known error says. In our repeats of gradients over 0.3 × 10²¹ V/m² that passed our other checks, our DFT code's and VASP's sizes differed by over a quarter at 17 of 48 sites of Ni and 12 of 44 of Ir, against 4% of all others.", "The gradients are those of the magnetic state, whose order, uneven filling of the orbitals or slight distortion can give a site a gradient or an asymmetry that the structure's symmetry forbids. Where it makes a site's atoms differ, the largest is given. An NQR line leaves out the hyperfine field of that order, which would split it.", "The remaining notes are on the crystal's structure and ground state.", "Without a U, r²SCAN can turn an insulating sulfide or selenide with moments into a metal, as r²SCAN did GaV₄S₈ in our tests, though most such metals had no gap in HSE06 either.", "r²SCAN can give a metal moments that are too large, or that the real one lacks, and can choose the wrong order."], "caution": "Some of these results are doubtful; see the notes after them.", "values": {"sites": {"Cu": {"Vzz_1e21_V_per_m2": 0.27, "asymmetry": 0.75, "Vzz_axis": "along c", "isotope": "63Cu", "quadrupole_coupling_size_MHz": 1.43, "highest_NQR_line_MHz": 0.78}, "Ni": {"Vzz_1e21_V_per_m2": -2.02, "asymmetry": 0.22, "isotope": "61Ni", "quadrupole_coupling_size_MHz": 7.92, "highest_NQR_line_MHz": 3.99}, "Pt": {"Vzz_1e21_V_per_m2": null}, "S1": {"Vzz_1e21_V_per_m2": 4.95, "asymmetry": 0.22, "isotope": "33S", "quadrupole_coupling_size_MHz": 8.3, "highest_NQR_line_MHz": 4.18}, "S2": {"Vzz_1e21_V_per_m2": -7.07, "asymmetry": 0.42, "isotope": "33S", "quadrupole_coupling_size_MHz": 11.9, "highest_NQR_line_MHz": 6.1}}}, "structure": {"cell": {"a": 6.77, "b": 6.975, "c": 9.921}, "sites": [["Cu", "4e", 0, 0.25, 0.6383], ["Ni", "4c", 0.25, 0.25, 0.25], ["Pt", "4a", 0, 0, 0], ["S", "8h", 0, 0.0246, 0.2395], ["S", "8i", 0.2384, 0.25, 0.0098]], "relaxed_in": "r²SCAN", "starting_structure": "a calculated one from the Alexandria database"}, "ground_state": {"method": "r²SCAN", "program": "our DFT code", "energy_above_hull_meV_per_atom": 0, "magnetic_order": "ferromagnetic"}, "notes_on_the_results": {"notes": ["In 10²¹ V/m², Vzz comes out as −8.15 (asymmetry 0.58) at Pt. That isn't given as a value, since it's what is left of large parts that cancel, on which our codes have disagreed.", "By Löwdin's projections, Cu's d orbitals hold 9.69 electrons, and dxy + dx²−y² − (dxz + dyz)/2 − dz² is +0.01, with z along the axis of Vzz. These counts move charge from anions to cations, so they compare only between sites with like neighbours, and to about 0.03 electron. A positive imbalance makes Vzz more positive, but uneven p orbitals, which aren't counted, often outweigh it.", "At Ni, S1 and S2, a coarser mesh of k-points may change the gradient by up to a quarter, or by 0.04 × 10²¹ V/m² where it is small."]}, "run_times": {"this_property": ["Our DFT code, r²SCAN single point with electric field gradients, 2 runs (14 atoms, spin-polarised): 78 s (384 k-points) and 81 s (10×10×10 k-mesh) on 16 vCPUs (AMD EPYC).", "Our DFT code, r²SCAN single point (14 atoms, 384 k-points, spin-polarised): 45 s on 16 vCPUs (AMD EPYC).", "Together these used 54 vCPU-minutes."]}}